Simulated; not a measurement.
{"formula": "V3O7", "space_group": "Pmmn", "property": "relaxed structure and formation energy", "method": {"name": "r²SCAN+U+rVV10 (U = 1 eV on V)", "program": "dft", "known_error": "On oxides and halides with a U in our tests, it missed measured formation enthalpies by 0.03 eV per atom and volumes by 2% on average. Its competing phases and elements may have used any of our builds. Put on one zero, their energies agreed within 0.13 meV per atom in nine of ten, but about one magnetic run in fifty ended in another state."}, "notes": ["The hull is built from a list of measured and predicted phases of these elements, in the same method. Most of those were relaxed by a learned potential and then loosely by DFT, which in a few left the potential's cell as it was.", "The energies of the metals with a U, and of O₂, F₂ and Cl₂, each have a shift that is fitted to measured formation enthalpies.", "A label such as V1 counts that element's sites, in the structure's order.", "The formation energy is relative to V's fitted energy and O₂'s fitted energy.", "In our tests on six oxides and oxyhalides of Ti or V with one d electron, the gap in r²SCAN with a U was 0.1 to 0.7 eV too narrow in three, but about 0.8 too wide in the three whose measured gaps are only 0.1 to 0.2 eV.", "r²SCAN+U+rVV10 can choose the wrong magnetic order, or give one to a crystal that really has none.", "A U can give moments to a compound with one d electron that really has none, as it does the metal SrVO₃, and VO₂, whose ions really pair."], "caution": "Some of these results are doubtful; see the notes after them.", "values": {"formation_energy_eV_per_atom": -2.289, "energy_above_hull_meV_per_atom": 43, "band_gap_eV": 0.94, "gap_is_direct": false, "least_direct_gap_eV": 1.15, "density_g_per_cm3": 3.65, "volume_Å3_per_atom": 12.06, "magnetic_order": "ferromagnetic", "kind_of_order_is_decided_in_this_method": false, "net_moment_μB_per_formula_unit": 1.0, "dimensions_of_bonding": 3, "is_polar": false, "nearest_neighbours_Å": {"V–O": 1.58}, "neighbours": {"V1": "5 O (1 at 1.59 and 4 at 1.97 Å) [VO₅ square pyramid; 1 more O at 2.61 Å]", "V2": "5 O (1 at 1.58, 2 at 1.82 and 2 at 1.98 Å) [distorted VO₅ square pyramid; 1 more O at 2.62 Å]", "O1": "1 V at 1.59 Å", "O2": "1 V at 1.58 Å", "O3": "3 V (1 at 1.82, 1 at 1.97 and 1 at 1.98 Å)"}, "shortest_distances_of_other_pairs_Å": {"V–V": 2.9}, "lowest_mixture_of_other_formulas": [{"formula": "V2O5", "space_group": "P4/n", "share_of_atoms": 0.7, "formation_energy_eV_per_atom": -2.272, "structure_is_from": "our own calculations"}, {"formula": "VO2", "space_group": "P2_1/c", "share_of_atoms": 0.3, "formation_energy_eV_per_atom": -2.473, "structure_is_from": "our own calculations"}], "energy_above_that_mixture_meV_per_atom": 43}, "measured": ["Measured on V3O7 (C2/c): density 3.58 g/cm³.", "Measured on V3O7 (C2/c): density 3.61 g/cm³.", "Measured on V3O7 (C2/c): formation enthalpy -2327.9 kJ/mol (298 K).", "Measured on V3O7 (C2/c): formation enthalpy -2327.9 kJ/mol, or -2.4127 eV/atom (298 K)."], "structure": {"origin_choice": 2, "cell": {"a": 5.393, "b": 10.659, "c": 4.196}, "sites": [["V", "2a", 0.25, 0.25, 0.119], ["V", "4e", 0.25, 0.5234, 0.8878], ["O", "2a", 0.25, 0.25, 0.4976], ["O", "4e", 0.25, 0.5294, 0.5128], ["O", "8g", 0.0206, 0.1144, 0.9988]], "relaxed_in": "r²SCAN+U+rVV10 (U = 1 eV on V)", "before_relaxation": {"source": "a calculated one from the Materials Project", "space_group": "Pnma", "cell": {"a": 10.511, "b": 10.76, "c": 5.378}, "sites": [["V", "4c", 0.218, 0.25, 0.1995], ["V", "8d", 0.2001, 0.0285, 0.7044], ["O", "4c", 0.0649, 0.25, 0.1931], ["O", "8d", 0.0522, 0.0647, 0.7146], ["O", "8d", 0.2253, 0.6125, 0.4704], ["O", "8d", 0.23, 0.6127, 0.9333]]}}, "notes_on_the_results": {"notes": ["DFT reaches this structure both by itself and after a learned potential has taken the relaxation's first steps. No distortion of lower symmetry was looked for, except any that an order of spins or orbitals brings, so the crystal may be unstable against one.", "The lowest orders that were compared lie within 1 meV per magnetic atom of each other, so in this method the crystal would order only below about 10 K, if at all, unless other pairs of spins couple more strongly.", "The crystal's relaxation began in space group Pnma with 40 atoms in the primitive cell, and ended within 0.03 Å of the higher symmetry of space group Pmmn.", "Through its 5 O, V1 shares edges with 2 V, and corners with 4 V (V–O–V 146°). Through its 5 O, V2 shares edges with 3 V, and corners with 2 V (V–O–V 146°).", "The strongest bonds, judged by their lengths, form a three-dimensional network only if contacts that aren't among the listed neighbours are counted too, of which the shortest is V–O at 2.61 Å.", "Another structure of this formula, one from the Materials Project in space group C2/c, lies 36 meV per atom below the crystal. That structure has a formation energy of −2.325 eV per atom and 12.0 Å³ per atom, and is listed with 60 atoms in its primitive cell. On its own mesh of k-points, that structure's gap is 0.8 eV in r²SCAN+U+rVV10 (a full calculation may find another magnetic order, and a gap that differs by about 1 eV). The Materials Project or the COD lists a sample in that space group.", "The V₂O₅ in the mixture lies 12 meV per atom below a measured form, which is in space group Pmmn (COD 2020756).", "The magnetic order is undecided, since the lowest states are too close to rank with confidence.", "Occupations of the d shells' natural orbitals, out of 1 for each spin, with U = 1 eV on V: V1, majority 0.94, 0.37, 0.31, 0.30, 0.23 and minority 0.32, 0.24 × 2, 0.22, 0.07; V2, majority 0.39, 0.34 × 2, 0.33, 0.24 and minority 0.39, 0.33, 0.32 × 2, 0.20.", "The electrons with a U may settle in several states, and this is the lowest that a search found in this cell.", "The band gap is indirect, from the zone-boundary point k = (0.5, 0.5, 0.5) to Γ. Both edges of the gap belong to the majority spin. The least direct gap within one spin lies at Γ. Here k is in the reciprocal axes of the conventional cell."]}, "run_times": {"relaxation_and_ground_state": ["The learned potential PET-OMat, first guess at the structure, which DFT may not use (40 atoms): 10 s on 4 vCPUs (AMD EPYC).", "r²SCAN+U+rVV10 single point, 27 runs: from 8 s (40 atoms, 45 k-points, light settings) to 49 s (80 atoms, 18 k-points, spin-polarised, light settings) on 16 vCPUs (AMD EPYC), summing to 11 min.", "r²SCAN+U+rVV10 search for the lowest filling of the orbitals, 3 runs (40 atoms, spin-polarised, light settings): from 45 s (4 k-points) to 46 s (8 k-points) on 4 vCPUs (AMD EPYC), summing to 2.3 min.", "r²SCAN+U+rVV10 relaxation, 18 runs: from 23 s (40 atoms, 24 k-points, spin-polarised, 2 steps) to 3.1 min (80 atoms, 3×3×3 k-mesh, spin-polarised, 6 steps) on 16 vCPUs (AMD EPYC), summing to 22 min.", "r²SCAN+U+rVV10 single point with band energies, 2 runs (20 atoms, 168 k-points, spin-polarised): 21 s (bands at 38 k-points) and 23 s (bands at 123 k-points) on 16 vCPUs (AMD EPYC).", "Together these used 9.2 vCPU-hours."]}}